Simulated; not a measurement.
{"formula": "Cs3GaTe3", "space_group": "C2/m", "property": "refractive index and optical absorption", "method": {"name": "r²SCAN+rVV10 by independent particles, moved to HSE06's gap, without excitons, local fields, phonons or spin–orbit coupling", "program": "dft", "known_error": "In our tests on 54 crystals with direct gaps over 1.2 eV, it missed the refractive index measured below the gap by 3% on average, while Abbe numbers were about a quarter too high, and absorption near the edge was often only half the measured."}, "notes": ["If p, d or f levels of Te form a band edge, spin–orbit coupling mixes them, which can brighten a weak or forbidden transition, though not one that parity forbids, and can shrink the spread between polarisations.", "The onsets share the error of HSE06's gap. In our tests on 150 semiconductors to which it gave 1 to 4 eV, HSE06 missed the measured gap by 0.3 eV on average, and was up to about 1 eV too narrow in ionic ones.", "Coordinates of k are in the reciprocal axes of the conventional cell.", "The remaining notes are on the crystal's structure and ground state.", "The gap in r²SCAN+rVV10 is typically 20 to 30% too narrow, by our tests."], "caution": "Some of these results are doubtful; see the notes after them.", "structure": {"cell": {"a": 10.095, "b": 14.409, "c": 9.101, "beta": 103.57}, "sites": [["Cs", "4g", 0, 0.1681, 0], ["Cs", "4h", 0, 0.2552, 0.5], ["Cs", "4i", 0.3908, 0, 0.1488], ["Ga", "4i", 0.1608, 0, 0.656], ["Te", "4i", 0.1089, 0, 0.3504], ["Te", "8j", 0.2137, 0.3527, 0.2187]], "relaxed_in": "r²SCAN+rVV10", "starting_structure": "a calculated one, made by putting other elements into a structure from the Materials Project or the Crystallography Open Database and relaxing it with the learned potential PET-OMat"}, "values": {"refractive_index_at_long_wavelengths": 2.15, "electronic_permittivity": 4.61, "refractive_index_at_589_nm": 2.3, "refractive_index_at_589_nm_by_polarisation": {"at 36° from c": 2.22, "along b": 2.32, "at 49° from a": 2.38}, "birefringence_at_long_wavelengths": 0.119, "birefringence_at_589_nm": 0.161, "abbe_number": null, "onset_of_direct_absorption_at_1_per_μm_eV": 2.78, "onset_above_band_gap_eV": 0.36, "onset_of_direct_absorption_at_10_per_μm_eV": 3.24, "direct_absorption_at_589_nm_per_μm": 0, "efficiency_of_an_ideal_solar_cell_0.5_μm_thick_by_direct_absorption_percent": 7.1}, "ground_state": {"method": "r²SCAN+rVV10", "program": "dft", "energy_above_hull_meV_per_atom": 15, "magnetic_order": "none"}, "notes_on_the_results": {"notes": ["Every transition is moved up by 0.52 eV, which makes the least direct gap 2.51 eV, as in HSE06. The band gap in HSE06 is 2.42 eV, and without phonons nothing is absorbed between the two.", "The transition across r²SCAN+rVV10's least direct gap, at a point near k = (0.67, 0, −0.33), is forbidden or nearly so: its Kane energy 2|p|²/m is under 0.01 eV. The first transition at that point whose mean Kane energy is 1 eV or more lies 1.60 eV higher.", "Some polarisation reaches 1 per μm at 2.74 eV, and at 2.84 eV all of them do, a spread of 0.10 eV. The first polarisation lies along b and the last at 23° from a, 90° apart.", "Up to 10 eV, the mean ε₂, smoothed by 0.1 eV, has a peak of 9.2 at 5.1 eV.", "The mean index rises by 0.1625 from 656 to 486 nm, for an Abbe number of 8.0, which doesn't count, since the crystal absorbs at or near those wavelengths.", "Sunlight (AM1.5G) offers 7.2 mA/cm² above the band gap of 2.42 eV, of which a film 500 nm thick on a mirror, with no reflection at its front, absorbs 3.6 by direct transitions. With only the radiative loss of a perfect absorber with that gap, a film's efficiency would be 7.1%.", "Spin–orbit coupling, which is left out, narrows the least direct gap by 0.11 eV, and may move the onsets by as much.", "The remaining notes are on the crystal's structure and ground state.", "The crystal lies 15 meV per atom above another structure of this formula, one built by analogy with a form of Cs₃AlTe₃, in space group P2_1/c."]}, "run_times": {"this_property": ["HSE06 single point with band energies (14 atoms, 18 k-points, bands at 5 k-points): 15 s on 32 vCPUs (AMD EPYC).", "r²SCAN+rVV10 single point with independent-particle optics (14 atoms, 24 k-points, 12-point k-mesh for the optics, 193 bands, k·p interpolation between the k-points): 2.9 min on 4 vCPUs (Intel Xeon).", "r²SCAN+rVV10 single point with independent-particle optics (14 atoms, 24 k-points, 1 k-point for the optics, 33 empty bands): 87 s on 4 vCPUs (Intel Xeon).", "Together these used 25 vCPU-minutes."]}}